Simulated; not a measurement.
{"formula": "Bi2PaMoO8", "space_group": "Cmmm", "property": "orbital make-up of the electronic states", "method": {"name": "r²SCAN, with Löwdin's projections of the states", "program": "our DFT code", "known_error": "In our tests on 61 crystals, our DFT code and VASP agreed within 0.05 eV on a centre and 1 point on a share nine times in ten, but another choice of orbitals often changes a share by 10 to 60% of itself, and typically moves a centre by 0.1 eV, or by 0.3 for an early metal's d and 0.7 for a metal's p."}, "notes": ["Our DFT code projects the states on free atoms' orbitals, made orthogonal by Löwdin's method, and our own script averages over energy, so counts and shares are approximate.", "A shell's centre is the mean energy of the middle 80% of its filled states, over all its element's atoms, and its marks are the means around their 10% and 90% points. Its count includes its share of the bonds, so a formally empty shell has one too.", "What a shell has below the lowest energy that is counted, as in the 2s bands of N, O and F, is left out, so its count can be short.", "Energies are from the valence-band top, and states are counted down to −12 eV, or −17 for Bi 6s. A shell may have gaps between its marks, so its centre is a mean and needn't be a level. Weight in a distant band can pull a mark far out, and the centre too.", "In reality the 5f states of Pa are much changed by spin–orbit coupling and by correlation, which are left out, so their figures are only a rough guide.", "The shares of the highest filled and the lowest empty state are means over any states that are degenerate with them. Those within 0.3 eV can differ, since a flatter band nearby can outweigh that state.", "The rest of the states lies in shells that aren't named, such as most elements' outer s, or in no orbital, as between the atoms. Most metals' empty p shells aren't projected on, so their neighbours' counts and shares take in part of that weight.", "The d shell of Pa is wide enough to take in part of the neighbours' states, so its weight in the filled states can be too high.", "These states are calculated without spin–orbit coupling, which would split Bi 6p.", "The remaining notes are on the crystal's structure and ground state.", "Few compounds of Pa have been made, so a missing competing phase is likelier than usual.", "With spin–orbit coupling a gap in r²SCAN is usually too narrow, so it needn't be nearer the real one than the gap without.", "r²SCAN can choose the wrong magnetic order, or give one to a crystal that really has none."], "caution": "The crystal's structure or ground state is in some doubt; see the notes after the results.", "values": {"filled_shells": {"Bi 6s": {"electrons_per_atom": 1.8, "centre_eV": -9.23, "lower_mark_eV": -11.2, "upper_mark_eV": -1.7}, "Bi 6p": {"electrons_per_atom": 1.2, "centre_eV": -5.27, "lower_mark_eV": -6.8, "upper_mark_eV": -3.1}, "Pa 6d": {"electrons_per_atom": 1.5, "centre_eV": -4.89, "lower_mark_eV": -6.7, "upper_mark_eV": -3.2}, "Pa 5f": {"electrons_per_atom": 1.5, "centre_eV": -3.48, "lower_mark_eV": -5.3, "upper_mark_eV": -1.7}, "Mo 4d": {"electrons_per_atom": 3.6, "centre_eV": -4.51, "lower_mark_eV": -6.6, "upper_mark_eV": -0.3}, "O 2p": {"electrons_per_atom": 4.8, "centre_eV": -3.99, "lower_mark_eV": -6.2, "upper_mark_eV": -2.3}}, "shares_within_0.3_eV_of_the_valence_band_top_percent": {"Mo 4d": 56, "O 2p": 27, "Pa 5f": 7, "Bi 6p": 4, "Bi 6s": 2, "Pa 6d": 1, "the rest": 4}, "shares_within_0.3_eV_of_the_conduction_band_bottom_percent": {"Mo 4d": 51, "Bi 6p": 22, "O 2p": 17, "Pa 5f": 6, "the rest": 4}, "shares_of_the_highest_filled_state_percent": {"Mo 4d": 42, "O 2p": 35, "Pa 5f": 12, "Bi 6p": 5, "Bi 6s": 2, "the rest": 4}, "shares_of_the_lowest_empty_state_percent": {"Mo 4d": 52, "Bi 6p": 28, "O 2p": 12, "Pa 5f": 4, "the rest": 4}}, "structure": {"cell": {"a": 7.361, "b": 7.333, "c": 6.738}, "sites": [["Bi", "4k", 0, 0, 0.255], ["Pa", "2b", 0.5, 0, 0], ["Mo", "2c", 0.5, 0, 0.5], ["O", "4g", 0.1952, 0, 0], ["O", "4h", 0.2513, 0, 0.5], ["O", "8n", 0, 0.3217, 0.2571]], "relaxed_in": "r²SCAN", "starting_structure": "a calculated one from the Alexandria database"}, "ground_state": {"method": "r²SCAN", "program": "our DFT code", "energy_above_hull_meV_per_atom": 141, "magnetic_order": "antiferromagnetic"}, "notes_on_the_results": {"notes": ["The remaining notes are on the crystal's structure and ground state.", "Without a U, the gap in r²SCAN of a compound with moments on an open d shell can be several times too narrow."]}, "run_times": {"this_property": ["Our DFT code, r²SCAN single point with density of states (24 atoms, 90 k-points, 594-point k-mesh for the density of states, spin-polarised): 91 s on 16 vCPUs (Intel Xeon)."]}}